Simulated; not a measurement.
{"formula": "RuBi4I2", "space_group": "I4/m", "property": "electronic permittivity and Born charges", "method": {"name": "HSE06 perturbation theory, with the ions held, on the structure from r²SCAN+rVV10", "program": "dft", "known_error": "In our tests of HSE06 on 19 crystals without moments, the electronic permittivity was typically 2% from the measured one, and at worst 35% too low."}, "notes": ["The indices and the reflectance, at normal incidence, hold well below the gap and above the vibrations, and the polarisability is by Clausius and Mossotti's relation. A single permittivity is a mean over directions, and the single index and the reflectance follow from the mean electronic permittivity. The principal indices are listed lowest first, and the birefringence is their spread.", "Tensors have x along a and y in the plane of a and b, and a Born tensor is that of the atom at its site's listed position, with a row for each direction of the field. An element's sites are numbered in the structure's order.", "The structure's stability wasn't tested in HSE06.", "The values leave out spin–orbit coupling."], "caution": "Some of these results are doubtful; see the notes after them.", "structure": {"cell": {"a": 11.89, "c": 6.785}, "sites": [["Ru", "4e", 0, 0, 0.2098], ["Bi", "8h", 0.0923, 0.177, 0], ["Bi", "8h", 0.3334, 0.4349, 0], ["I", "8h", 0.1066, 0.6446, 0]], "relaxed_in": "r²SCAN+rVV10", "starting_structure": "a calculated one from the Materials Project"}, "values": {"electronic_permittivity": 10.8, "refractive_index": 3.28, "principal_refractive_indices": [3.274, 3.274, 3.307], "birefringence": 0.032, "reflectance_below_the_gap": 0.284, "electronic_polarisability_Å3_per_formula_unit": 43.8, "electronic_permittivity_tensor": [[10.7, 0, 0], [0, 10.7, 0], [0, 0, 10.9]], "born_charges_e": [{"site": "Ru", "mean": -3.68, "tensor": [[-1.45, 0.82, 0], [-0.82, -1.45, 0], [0, 0, -8.13]]}, {"site": "Bi1", "mean": 2.93, "tensor": [[3.46, -1.15, 0], [0.06, 2.16, 0], [0, 0, 3.16]]}, {"site": "Bi2", "mean": 1.13, "tensor": [[1.21, 0.32, 0], [0.39, 0.21, 0], [0, 0, 1.98]]}, {"site": "I", "mean": -2.22, "tensor": [[-2.41, 1.43, 0], [0.96, -3.18, 0], [0, 0, -1.08]]}]}, "ground_state": {"method": "r²SCAN+rVV10", "program": "dft", "energy_above_hull_meV_per_atom": 0, "magnetic_order": "none"}, "notes_on_the_results": {"notes": ["Where the gap without exact exchange is narrow or closed, as it is here, HSE06's electronic permittivity can be far off. In our test on PbS, as HSE06 relaxed it, it was 24% too low.", "The remaining notes are on the crystal's structure and ground state.", "Spin–orbit coupling narrows the gap in r²SCAN+rVV10 little, if at all. In our tests on such compounds of Pb, Bi or Po, that gap was typically 20 to 30% narrower than HSE06's, which may itself be too wide."]}, "run_times": {"this_property": ["HSE06 single point (14 atoms, 24 k-points): 36 s on 16 vCPUs (Intel Xeon).", "HSE06 DFPT permittivity and Born charges with their ground state (14 atoms, 24 k-points, further k-points of its own for the field's response): 5.7 min on 32 vCPUs (Intel Xeon).", "Together these used 3.2 vCPU-hours."]}}